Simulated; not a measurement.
{"formula": "C12H19NO7", "space_group": "P2_1", "property": "relaxed structure and formation energy", "method": {"name": "r²SCAN+rVV10", "program": "dft", "known_error": "On molecular and organic crystals with hydrogen in our tests, none with a Hubbard U, it put 14 formation energies 0.1 eV per atom below their measured enthalpies, and made volumes 5% too small, on average. Its competing phases and elements may have used any of our builds. Put on one zero, their energies agreed within 0.13 meV per atom in nine of ten, but about one magnetic run in fifty ended in another state."}, "notes": ["The hull is built from a list of measured and predicted phases of these elements, in the same method. Most of those were relaxed by a learned potential and then loosely by DFT, which in a few left the potential's cell as it was.", "The formation energy leaves out zero-point energy, which matters with so much hydrogen, and in our tests those of compounds rich in N–H bonds lay 0.06 to 0.19 eV per atom below their measured enthalpies.", "The cohesive energy is relative to free atoms, and not to free molecules.", "An organic compound can lie far above the hull and still keep, since its bonds change only over high barriers.", "The groups are judged by their atoms' distances, and leave out bonds to metals.", "A label such as C1 counts that element's sites, in the structure's order.", "The formation energy is relative to graphite, H₂ molecules, O₂ molecules and N₂ molecules.", "Our list of phases has no other structure of this formula, so none was compared.", "In a crystal of molecules, the gap in r²SCAN+rVV10 was typically 35 to 45% narrower than by G₀W₀ in our tests."], "structure": {"cell": {"a": 6.298, "b": 14.729, "c": 7.164, "beta": 107.43}, "sites": [["C", "2a", -0.0018, 0, 0.1328], ["C", "2a", 0.0463, 0.5916, 0.795], ["C", "2a", 0.0668, 0.202, 0.4743], ["C", "2a", 0.0982, 0.2681, 0.8997], ["C", "2a", 0.0605, 0.6844, 0.3766], ["C", "2a", 0.235, 0.1844, 0.8845], ["C", "2a", 0.235, 0.9201, 0.7699], ["C", "2a", 0.297, 0.2434, 0.5729], ["C", "2a", 0.4119, 0.4863, 0.6499], ["C", "2a", 0.4072, 0.2023, 0.7766], ["C", "2a", 0.4581, 0.3908, 0.5932], ["C", "2a", 0.5002, 0.3916, 0.3944], ["H", "2a", 0.0335, 0.2644, 1.0246], ["H", "2a", 0.0271, 0.7482, 0.6394], ["H", "2a", 0.0347, 0.9494, 0.2495], ["H", "2a", 0.0559, 0.9298, 0.7279], ["H", "2a", 0.1435, 0.4786, 0.9883], ["H", "2a", 0.1419, 0.0051, 0.0781], ["H", "2a", 0.1901, 0.3308, 0.9043], ["H", "2a", 0.1891, 0.0688, 0.4672], ["H", "2a", 0.2235, 0.6541, 0.4448], ["H", "2a", 0.251, 0.5083, 0.5533], ["H", "2a", 0.2822, 0.8559, 0.8472], ["H", "2a", 0.3139, 0.1514, 1.0246], ["H", "2a", 0.3215, 0.9766, 0.8588], ["H", "2a", 0.4065, 0.487, 0.8005], ["H", "2a", 0.4043, 0.2289, 0.4809], ["H", "2a", 0.363, 0.6136, 0.1289], ["H", "2a", 0.3928, 0.8625, 0.3011], ["H", "2a", 0.4686, 0.7504, 0.1377], ["H", "2a", 0.5374, 0.5344, 0.6357], ["O", "2a", 0.0663, 0.1245, 0.7678], ["O", "2a", 0.0861, 0.7645, 0.2775], ["O", "2a", 0.1949, 0.6425, 0.8921], ["O", "2a", 0.2667, 0.3389, 0.5845], ["O", "2a", 0.2922, 0.9185, 0.5893], ["O", "2a", 0.3645, 0.371, 0.2416], ["O", "2a", 0.512, 0.12, 0.7507], ["N", "2a", 0.0899, 0.1164, 0.3818]], "relaxed_in": "r²SCAN+rVV10", "before_relaxation": {"source": "a measured one from the Crystallography Open Database", "space_group": "P2_1", "cell": {"a": 6.334, "b": 15.456, "c": 7.274, "beta": 108.78}, "sites": [["C", "2a", 0.0094, 0, 0.1299], ["C", "2a", 0.0461, 0.5862, 0.8009], ["C", "2a", 0.0576, 0.1958, 0.4564], ["C", "2a", 0.0734, 0.2639, 0.8684], ["C", "2a", 0.0733, 0.6799, 0.4015], ["C", "2a", 0.2179, 0.1849, 0.8655], ["C", "2a", 0.2537, 0.9227, 0.7724], ["C", "2a", 0.2852, 0.2381, 0.5587], ["C", "2a", 0.3827, 0.4718, 0.6192], ["C", "2a", 0.3928, 0.2013, 0.7646], ["C", "2a", 0.4372, 0.3804, 0.5721], ["C", "2a", 0.4866, 0.3791, 0.38], ["H", "2a", 0.0161, 0.2615, 0.9799], ["H", "2a", 0.0315, 0.7349, 0.6499], ["H", "2a", 0.0579, 0.9598, 0.2398], ["H", "2a", 0.1023, 0.9463, 0.7382], ["H", "2a", 0.123, 0.4766, 0.9686], ["H", "2a", 0.1294, 0.0073, 0.0735], ["H", "2a", 0.1587, 0.3182, 0.8757], ["H", "2a", 0.179, 0.0777, 0.441], ["H", "2a", 0.2203, 0.6523, 0.4709], ["H", "2a", 0.239, 0.4895, 0.5269], ["H", "2a", 0.2559, 0.8641, 0.8245], ["H", "2a", 0.2892, 0.1616, 0.9996], ["H", "2a", 0.3563, 0.9597, 0.8705], ["H", "2a", 0.3744, 0.4735, 0.7513], ["H", "2a", 0.3865, 0.2264, 0.4807], ["H", "2a", 0.4003, 0.6107, 0.1564], ["H", "2a", 0.4305, 0.8583, 0.3214], ["H", "2a", 0.4914, 0.7423, 0.1562], ["H", "2a", 0.4995, 0.5114, 0.6096], ["O", "2a", 0.0535, 0.1254, 0.7495], ["O", "2a", 0.1058, 0.758, 0.3129], ["O", "2a", 0.2037, 0.6304, 0.8983], ["O", "2a", 0.2482, 0.3292, 0.5608], ["O", "2a", 0.3221, 0.9198, 0.6011], ["O", "2a", 0.3695, 0.3479, 0.2324], ["O", "2a", 0.4947, 0.1219, 0.7415], ["N", "2a", 0.0899, 0.113, 0.3718]]}}, "values": {"formation_energy_eV_per_atom": -0.42, "energy_above_hull_meV_per_atom": 210, "cohesive_energy_eV_per_atom": 4.56, "band_gap_eV": 4.82, "gap_is_direct": true, "least_direct_gap_eV": 4.82, "density_g_per_cm3": 1.52, "volume_Å3_per_atom": 8.13, "magnetic_order": "none", "covalent_groups_of_non_metals_per_formula_unit": {"C12H19NO7": 1}, "dimensions_of_bonding": 0, "is_polar": true, "nearest_neighbours_Å": {"H–O": 0.98, "H–N": 1.01, "C–H": 1.08, "C–O": 1.21}, "neighbours": {"C1 and C9": "3 H at 1.09 Å and 1 C at 1.50 to 1.52 Å", "C2": "1 O at 1.24 Å, 1 N at 1.35 Å and 1 C at 1.50 Å", "C3": "1 H at 1.09 Å, 1 N at 1.45 Å and 2 C at 1.54 Å", "C4": "2 H at 1.08 and 1.09 Å (110° apart), 1 O at 1.44 Å and 1 C at 1.53 Å (O–C–C 103°)", "C5": "1 H at 1.09 Å, 2 O at 1.41 Å and 1 C at 1.54 Å", "C6, C8, C10 and C11": "1 H at 1.09 to 1.10 Å, 1 O at 1.41 to 1.44 Å and 2 C at 1.52 to 1.54 Å", "C7": "3 H at 1.09 Å and 1 O at 1.44 Å", "C12": "2 O at 1.21 and 1.34 Å (124° apart) and 1 C at 1.52 Å", "H1, H2, H3, H4, H5, H6, H7, H9, H10, H11, H12, H13, H14, H15, H17, H18 and H19": "1 C at 1.08 to 1.10 Å", "H8": "1 N at 1.01 Å, facing 1 O at 2.40 Å (N–H···O 155°)", "H16": "1 O at 0.98 Å, facing 1 O at 1.76 Å (O–H···O 156°)", "O1, O2, O4 and O5": "2 C at 1.34 to 1.44 Å (101 to 115° apart)", "O3 and O6": "1 C at 1.21 to 1.24 Å", "O7": "1 H at 0.98 Å and 1 C at 1.42 Å", "N": "1 H at 1.01 Å and 2 C at 1.35 and 1.45 Å (C–N–C 123°)"}, "lowest_mixture_of_other_formulas": [{"formula": "H2O", "space_group": "R-3", "share_of_atoms": 0.462, "formation_energy_eV_per_atom": -1.067, "structure_is_from": "the Materials Project"}, {"formula": "C", "share_of_atoms": 0.295}, {"formula": "NH3·H2O", "space_group": "Pbca", "share_of_atoms": 0.179, "formation_energy_eV_per_atom": -0.675}, {"formula": "CH4", "space_group": "I-43m", "share_of_atoms": 0.064, "formation_energy_eV_per_atom": -0.258, "structure_is_from": "the Materials Project"}], "energy_above_that_mixture_meV_per_atom": 210}, "measured": ["Measured at 100 K: a = 6.334 Å, b = 15.456 Å, c = 7.274 Å and β = 108.78° (Journal of the American Chemical Society, 2009; COD 4104609). The relaxed volume is 6.0% smaller. In the measured cell, the relaxed fractional coordinates put every atom but H within 0.29 Å of its measured place, and every H within 0.45 Å. A measured place of H is often rough, above all where it was found with X-rays, which hardly see H and put it too near the atom that it is bonded to."], "notes_on_the_results": {"notes": ["DFT reaches this structure both by itself and after a learned potential has taken the relaxation's first steps. No distortion of lower symmetry was looked for, except any that an order of spins or orbitals brings, so the crystal may be unstable against one.", "Its volume ends 6% smaller than in the measured structure from which it began. The calculation leaves out thermal and zero-point expansion.", "The strongest bonds, judged by their lengths, form separate C₁₂H₁₉O₇N groups, and the shortest contact between those is H–O at 1.76 Å. Between atoms other than H it is O–O at 2.69 Å.", "No moments survive from a start with parallel spins.", "The band gap is direct, at a point near k = (0.2, 0, 0.2). Here k is in the reciprocal axes of the conventional cell."]}, "run_times": {"relaxation_and_ground_state": ["The learned potential PET-MAD, first guess at the structure, which DFT may not use (78 atoms): 79 s on 4 vCPUs (AMD EPYC).", "r²SCAN+rVV10 single point, 2 runs (78 atoms, spin-polarised): 13 s (12 k-points) and 17 s (16 k-points) on 16 vCPUs (AMD EPYC).", "r²SCAN+rVV10 relaxation, 4 runs (78 atoms): from 22 s (12 k-points, 8 steps) to 40 s (12 k-points, 16 steps) on 16 vCPUs (AMD EPYC), summing to 2.2 min.", "r²SCAN+rVV10 single point with band energies, 2 runs (78 atoms, 18 k-points): 14 s (bands at 12 k-points) and 30 s (bands at 49 k-points) on 16 vCPUs (AMD EPYC).", "Together these used 60 vCPU-minutes."]}}